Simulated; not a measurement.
{"defect": "Sn in place of Ga", "place": "2.2 Å into the amorphous InGa₃Zn₂O₈ from interface 1, amorphous InGa₃Zn₂O₈ under amorphous Al₂O₃", "stack": "amorphous Al₂O₃ on amorphous InGa₃Zn₂O₈", "series": ["Sn on the Ga site of amorphous InGa₃Zn₂O₈ in a stack of amorphous Al₂O₃ on amorphous InGa₃Zn₂O₈, by its depth at interface 1, amorphous InGa₃Zn₂O₈ under amorphous Al₂O₃"], "model": "The clean cell has 270 atoms and is 11.0 × 11.0 Å in the plane. It repeats 14 Å of amorphous InGa₃Zn₂O₈ and 11 Å of amorphous Al₂O₃, with no vacuum. The periodic stack has 14 Å of amorphous InGa₃Zn₂O₈ and 11 Å of amorphous Al₂O₃, with two abrupt interfaces and no hydrogen. Both glasses were melted and quenched together, with walls to keep their cations from mixing, on the learned potential NEP89, and then annealed on the learned potential PET-MAD, while a restraint kept the layers from polarising along the normal. This one was chosen from 8 that r²SCAN relaxed, by their energies, gaps, built-in fields and odd coordinations. It was quenched as InGaZnO₄, and Ga then replaced half of the In, evenly in depth and on the sites with fewer neighbours. r²SCAN aged it by keeping whichever of 1022 local disturbances lowered it, and relaxed its atoms and its period at a fixed area. The glass rearranged on that replacement, with atoms moving by up to 2.2 Å, so a site may have other neighbours than in the InGaZnO₄ stack. It is one model of many possible local structures.", "method": "Plane-wave PAW DFT in our DFT code, with waves that fade out about a cutoff of 510 eV and end at 561, the one k-point (¼, ¼, ¼) and 0.01 eV of Gaussian smearing. The meta-GGA r²SCAN and the screened hybrid HSE06 each relaxed all the atoms, at a fixed lattice. The learned potential PET-MAD, which knows no charge, relaxed 40 starts near this site and proposed 9 forms. Rough neutral single points, and then the relaxed states' orbitals, suggested which charges could be stable with the Fermi level between about 0.0 and 3.1 eV on HSE06's scale below. No charge past ±4 was tried, nor past ±2 in a cell that differs from the clean one only by an O atom or an added H. r²SCAN relaxed the likeliest forms, and some that were built by rule, with the charge +1 or 0. In each charge that it held, it also relaxed any new form among the lowest two that another learned potential found from those forms and 32 or more distortions. That search had two rounds, whose starts and forms are counted together, repeats included. The second had more and other distortions, and handed up to twice as many forms to r²SCAN. HSE06 relaxed the lowest of them and further starts, with the charge +1 or 0. Each charge's lowest state was then solved again, in every functional, with a free spin and a search for lower electronic states. A charge counts only if it stays at the defect. Its periodic images are removed by this study's own solution of Komsa and Pasquarello's model, with a Gaussian charge and a fitted dipole between layers of calculated permittivity, lined up at the far atoms. As a check, HSE06 relaxed each state again in a cell of twice the area, without that search. A layer's band edges are calculated apart, in the same functional on a k-mesh, and lined up by the potential at its inner atoms. They are the bulk material's, and lack a thin layer's confinement, though a monolayer's are those of the lone sheet. A crystal's have r²SCAN's shift from spin–orbit coupling, which nothing else has, and a glass's lie in the tails of its bands. No energy has vibrations or temperature.", "known_errors": "Against 10 measured levels of dangling bonds at Si and SiC under SiO₂, HSE06 was 0.58 eV off on average (28% of the gap). That failed our check, as it did no better between like cases than predicting no change. On Si its +1/0 levels were on average 0.31 eV too low (28%), and its 0/−1 levels 0.13 eV too high (12%). On SiC those of a C adatom over a second-layer C, which may not be the measured centre, were 2.01 eV too high (62%). Against 46 measured levels of main-group defects in bulk crystals, placed in the middle of such stacks' channels, HSE06 gave a value for 43, and was 0.13 eV off on average (7% of the gap). That missed our marks, but beat predicting no change between like cases. Against 24 measured levels of transition metals placed likewise, HSE06 was 0.18 eV off on average (13% of the gap). That passed our check. Against 9 measured levels in insulators, which are less surely assigned, HSE06 gave a value for 7, and was 0.54 eV off on average (8% of the insulator's calculated gap), mostly too low. That missed our marks, but beat predicting no change between like cases. Against 36 measured valence offsets at insulators, HSE06 was 0.73 eV off on average (36% of their size), mostly too low. That missed our marks, but beat predicting no change between like cases. HSE06's isotropic hyperfine couplings were a median of 22% from 9 measured ones. That missed our marks, but beat predicting no change between like cases. A 4×4 k-mesh moved r²SCAN's formation energies of seven defects by up to 0.03 eV (about 1%) in a stack on Si that is 12 Å wide, and a Si vacancy's by 0.18 eV (about 5%) in one of 11 Å. The search for forms had one round unless the method says two, and it can miss a lower one, above all in a glass. After one round, a harder search put some charge over 0.1 eV lower in r²SCAN in 18 of 70 random defects, by 0.55 eV on average (19% of those formation energies) and up to 1.3. After two, a third round did so in 8 of 50 others, by 0.47 eV on average (23% of those formation energies) and up to 1.0. A state with fewer than two unpaired electrons had our DFT code's light search for lower electronic states, and its standard one lowered none of 180 such states. In 139 defects, VASP's r²SCAN levels on the same structures differed by 0.02 eV on average (0.8% of the first layer's HSE06 gap).", "notes": ["None of the other charges that were tried gave HSE06 a deep level in that range. This cell can't show a shallow level.", "In HSE06 the valence band of amorphous Al₂O₃ reaches into the gap of amorphous InGa₃Zn₂O₈, to 0.25 eV, so a level or a Fermi level under that lies in that band."], "conventions": "Edges, levels and orbitals count from each functional's own valence edge of amorphous InGa₃Zn₂O₈, where that layer comes nearest to the defect. A formation energy has the Fermi level there, and exchanges atoms with grey Sn and α-Ga. A solid element has its r²SCAN structure, a dense k-mesh, and no spin unless it's Cr, Mn, Fe, Co or Ni. A hybrid's energy for a metal is a doubtful zero, as the program often warned there of an unstable state, and its search lowered Co and Ni by 0.1 to 0.3 eV an atom. Atoms keep their numbers in the clean stack. The near atoms' places count from the defect's centre, with z across the layers. Each is at its periodic image nearest that, so a bond may cross the cell's edge. An IAO charge is an atom's charge in our DFT code's intrinsic atomic orbitals.", "the_site_in_the_clean_stack_in_HSE06": {"atoms": [{"atom": "Ga3", "bonds_angstrom": ["O 1.845", "O 1.851", "O 1.891", "O 1.931"], "bond_angles_degrees": [92.4, 98.8, 101.4, 102.1, 127.6, 139.3], "iao_charge": 1.11}]}, "band_edges_eV": {"HSE06": {"amorphous InGa₃Zn₂O₈": {"valence": 0.0, "conduction": 2.86}, "amorphous Al₂O₃": {"valence": 0.25, "conduction": 5.69}}, "HISS": {"amorphous InGa₃Zn₂O₈": {"valence": 0.0, "conduction": 3.81}, "amorphous Al₂O₃": {"valence": 0.19, "conduction": 6.69}}, "TASK": {"amorphous InGa₃Zn₂O₈": {"valence": 0.0, "conduction": 2.71}, "amorphous Al₂O₃": {"valence": 0.14, "conduction": 6.26}}, "r²SCAN": {"amorphous InGa₃Zn₂O₈": {"valence": 0.0, "conduction": 1.71}, "amorphous Al₂O₃": {"valence": 0.18, "conduction": 4.55}}}, "lowest held charges as the Fermi level rises through the gap of amorphous InGa₃Zn₂O₈": {"HSE06": ["+1"], "HISS": ["+1"], "TASK": ["+1"], "r²SCAN": ["+1"]}, "charge_states": [{"charge": "+1", "formation_energy_eV": {"HSE06": -1.46, "HISS": -2.0, "r²SCAN": -0.66}, "in_HSE06": {"net_spin_moment_mu_B": 0, "atoms": [{"atom": "Sn271", "bonds_angstrom": {"O266": 1.976, "O138": 1.983, "O268": 2.014, "O246": 2.026, "O103": 2.114}, "iao_charge": 1.78}, {"atom": "Zn41", "bonds_angstrom": {"O248": 1.934, "O258": 1.981, "O132": 2.016}, "bond_angles_degrees": [99.4, 104.4, 105.6], "iao_charge": 1.53, "iao_charge_in_the_clean_stack": 1.53}, {"atom": "O103", "bonds_angstrom": {"Ga12": 1.934, "Sn271": 2.114, "In40": 2.212}, "bond_angles_degrees": [91.1, 112.1, 114.9], "iao_charge": -0.87, "iao_charge_in_the_clean_stack": -0.92}], "new_bonds_angstrom": {"O103–Sn271": 2.11, "O138–Sn271": 1.98, "O246–Sn271": 2.03, "O266–Sn271": 1.98, "O268–Sn271": 2.01}, "broken_bonds_angstrom": {"Zn41–O103": 2.54}, "largest_move_of_a_host_atom_angstrom": {"within 5 Å": 0.33, "beyond": 0.16}, "included_correction_for_periodic_images_eV": 0.06, "near_atoms_angstrom": {"Sn271": [0.0, 0.0, 0.0], "O266": [0.65, -0.17, -1.86], "O138": [1.78, 0.56, 0.66], "O268": [-0.76, 1.15, 1.47], "O246": [-0.67, -1.87, 0.38], "O103": [-1.9, 0.46, -0.8], "Ga12": [-2.08, 1.98, 0.39], "Zn47": [-0.08, -2.35, 2.14], "O226": [-0.01, -0.72, 3.34], "Zn41": [-1.22, 0.26, -3.23], "Ga18": [-1.13, -3.17, -0.89], "Al180": [-0.47, 1.1, 3.3], "Ga6": [1.25, -1.65, -2.87], "Zn59": [3.58, -0.11, 0.07], "O74": [-1.21, 3.37, -0.31], "Ga14": [2.48, 1.84, 1.89], "In40": [-3.46, -1.06, -0.43], "O132": [0.09, 1.6, -3.98], "O258": [-0.49, -1.39, -4.05], "O248": [-2.87, 0.62, -4.17]}}, "change of HSE06's formation energy in a cell of twice the area, eV": 0.0, "higher_forms_without_the_electronic_search": {"HSE06": [{"eV_higher": 0.05, "net_spin_moment_mu_B": 0, "new_bonds_angstrom": {"Ga12–O83": 1.95, "O103–Sn271": 2.01, "O138–Sn271": 2.01, "Al150–O236": 2.2, "O246–Sn271": 2.07, "O266–Sn271": 2.0, "O268–Sn271": 2.05}, "broken_bonds_angstrom": {"Ga12–O103": 3.25, "Zn44–O83": 2.31}}], "r²SCAN": [{"eV_higher": 0.06, "net_spin_moment_mu_B": 0, "new_bonds_angstrom": {"Ga12–O83": 1.97, "O103–Sn271": 2.02, "O138–Sn271": 2.01, "O246–Sn271": 2.09, "O266–Sn271": 1.99, "O268–Sn271": 2.05}, "broken_bonds_angstrom": {"Ga12–O103": 3.19}}, {"eV_higher": 0.94, "net_spin_moment_mu_B": 0, "new_bonds_angstrom": {"In40–O246": 2.29, "O103–Sn271": 2.12, "O104–Sn271": 2.1, "O138–Sn271": 1.96, "O266–Sn271": 1.98, "O268–Sn271": 2.05}, "broken_bonds_angstrom": {"Zn43–O104": 3.22}}]}}], "charges_tried_and_not_held": {"HSE06": {"0": "an electron lay in the stack's own empty states, wholly or in part"}, "r²SCAN": {"0": "an electron lay in the stack's own empty states, wholly or in part"}}, "agreement_of_the_functionals": {"formation_energies_of_one_sign": "1 of 1"}, "run_times": ["r²SCAN relaxation in our DFT code, 7 runs (270 atoms): 85 to 268 s each on 16 vCPUs (AMD EPYC).", "search of the defect's forms with the learned potential PET-MAD, 2 runs (270 atoms): 199 to 235 s each on 16 vCPUs (AMD EPYC).", "r²SCAN single point with a search for lower states in our DFT code, 2 runs (270 atoms): 137 to 213 s each on 16 vCPUs (AMD EPYC).", "r²SCAN rough single points on the proposed forms in our DFT code, 3 runs (270 atoms): 44 to 144 s each on 16 vCPUs (AMD EPYC).", "relaxations with a learned potential, and not DFT, 2 runs (270 atoms): 9 to 10 s each on one shared H100.", "HSE06 relaxation in our DFT code, 3 runs (270 to 540 atoms): 25 to 29 s each on one H200.", "HSE06 single point with a search for lower states in our DFT code (270 atoms): 588 s on 32 vCPUs (AMD EPYC).", "HSE06 relaxation in our DFT code, 3 runs (270 to 540 atoms): 20 to 48 s each on one H100.", "HSE06 single point with a search for lower states in our DFT code (270 atoms): 34 s on one H200.", "HISS single point with a search for lower states in our DFT code (270 atoms): 74 s on one H100.", "HISS single point with a search for lower states in our DFT code (270 atoms): 559 s on 32 vCPUs (AMD EPYC).", "TASK single point with a search for lower states in our DFT code, 2 runs (270 atoms): 145 to 208 s each on 16 vCPUs (AMD EPYC)."]}